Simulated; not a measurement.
{"formula": "Pr2Mo2C3", "space_group": "P2_1/c", "property": "orbital make-up of the electronic states", "method": {"name": "r²SCAN, with Löwdin's projections of the states", "program": "our DFT code", "known_error": "In our tests on 61 crystals, our DFT code and VASP agreed within 0.05 eV on a centre and 1 point on a share nine times in ten, but another choice of orbitals often changes a share by 10 to 60% of itself, and typically moves a centre by 0.1 eV, or by 0.3 for an early metal's d and 0.7 for a metal's p."}, "notes": ["Our DFT code projects the states on free atoms' orbitals, made orthogonal by Löwdin's method, and our own script averages over energy, so counts and shares are approximate.", "A shell's centre is the mean energy of the middle 80% of its filled states, over all its element's atoms, and its marks are the means around their 10% and 90% points. Its count includes its share of the bonds, so a formally empty shell has one too.", "Energies are from the Fermi level, and states are counted down to −17 eV. A shell may have gaps between its marks, so its centre is a mean and needn't be a level. Weight in a distant band can pull a mark far out, and the centre too.", "Densities of states are of both spins, and are converged to about 5%, except beside narrow peaks and in dips. Those at the Fermi level are averaged over about 0.1 eV, so beside a steep edge they take in its tail.", "The rest of the states lies in shells that aren't named, such as most elements' outer s, or in no orbital, as between the atoms. Most metals' empty p shells aren't projected on, so their neighbours' counts and shares take in part of that weight.", "The d shell of Pr is wide enough to take in part of the neighbours' states, so its weight in the filled states and at the Fermi level can be too high.", "The remaining notes are on the crystal's structure and ground state.", "Pr is calculated as trivalent, with its 4f electrons held in the core, so their moment and levels are left out. Its PAW file is pslibrary's, regenerated with an added f projector that was set by agreement with VASP."], "values": {"filled_shells": {"Pr 5d": {"electrons_per_atom": 2.1, "centre_eV": null, "lower_mark_eV": null, "upper_mark_eV": -0.5}, "Mo 4d": {"electrons_per_atom": 5.0, "centre_eV": -3.29, "lower_mark_eV": null, "upper_mark_eV": -0.6}, "C 2p": {"electrons_per_atom": 3.1, "centre_eV": -3.7, "lower_mark_eV": -5.1, "upper_mark_eV": -2.0}}, "states_at_the_fermi_level_per_eV_per_atom": 0.36, "mean_states_per_eV_per_atom_in_ranges_from_the_fermi_level": {"−1.5 to 0 eV": 0.49, "−0.3 to 0 eV": 0.37, "0 to 0.3 eV": 0.43, "0 to 1.5 eV": 0.46}, "shares_at_the_fermi_level_percent": {"Mo 4d": 45, "Pr 5d": 37, "C 2p": 11, "the rest": 7}, "states_at_the_fermi_level_per_eV_per_atom_of_its_element": {"Pr 5d": 0.47, "Mo 4d": 0.57, "C 2p": 0.094}}, "structure": {"cell": {"a": 5.99, "b": 6.707, "c": 12.087, "beta": 112.03}, "sites": [["Pr", "4e", 0.185, 0.217, 0.0905], ["Pr", "4e", 0.2287, 0.0013, 0.3633], ["Mo", "4e", 0.32, 0.0052, 0.8809], ["Mo", "4e", 0.323, 0.7451, 0.1584], ["C", "4e", 0.0045, 0.1271, 0.859], ["C", "4e", 0.4377, 0.7159, 0.5114], ["C", "4e", 0.4659, 0.0126, 0.748]], "relaxed_in": "r²SCAN", "starting_structure": "a measured one from the Crystallography Open Database"}, "ground_state": {"method": "r²SCAN", "program": "our DFT code", "energy_above_hull_meV_per_atom": 0, "magnetic_order_without_4f_moments": "none"}, "notes_on_the_results": {"notes": ["Part of Pr 5d lies far down, among the s bands, which pull its lower mark down to −8.2 eV, and can pull its centre too, which comes out at −2.69 eV, so neither is given as a value.", "Part of Mo 4d lies far down, among the s bands, which pull its lower mark down to −7.7 eV, so that isn't given as a value.", "Within 1.5 eV of the Fermi level the density of states, per eV and atom and averaged over about 0.1 eV, is highest (0.62) at −0.75 eV. Within 1.5 eV of the Fermi level it is lowest (0.35) at −0.10 eV."]}, "run_times": {"this_property": ["Our DFT code, r²SCAN single point with density of states (28 atoms, 144 k-points, 660-point k-mesh for the density of states): 1.8 min on 16 vCPUs (AMD EPYC)."]}}